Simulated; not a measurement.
{"formula": "Rb3Li2F6", "space_group": "Fmmm", "property": "magnetic ground state among collinear orders", "method": {"name": "r²SCAN", "program": "dft", "known_error": "On oxides and halides that come out as metals without a U in our tests, it told rightly whether a magnet has a net moment or is an antiferromagnet in 25 of 44, and gave moments to 32 of 38 that have no magnetic order. Its competing phases and elements may have used any of our builds. Put on one zero, their energies agreed within 0.13 meV per atom in nine of ten, but about one magnetic run in fifty ended in another state."}, "notes": ["The moments are spins alone, and a site's is that within a sphere whose radius is about 0.4 of its atom's shortest bond.", "A label such as F1 counts that element's sites, in the structure's order.", "r²SCAN can give a metal moments that are too large, or that the real one lacks, and can choose the wrong order."], "caution": "Some of these results are doubtful; see the notes after them.", "structure": {"cell": {"a": 5.437, "b": 5.767, "c": 22.647}, "sites": [["Rb", "4a", 0, 0, 0], ["Rb", "8i", 0, 0, 0.1838], ["Li", "8i", 0, 0, 0.3919], ["F", "8i", 0, 0, 0.3097], ["F", "16j", 0.25, 0.25, 0.0882]], "relaxed_in": "r²SCAN", "starting_structure": "a calculated one from the Alexandria database"}, "values": {"magnetic_order": "ferromagnetic", "kind_of_order_is_decided_in_this_method": false, "net_moment_μB_per_formula_unit": 1.0, "magnetisation_T": 0.066, "site_moments_μB": {"F1": 0.06, "F2": 0.21}, "spin_polarisation_at_fermi_level_percent": -100, "whole_band_gap_of_the_insulating_spin_eV": 7.04, "list_of_orders": [{"order": "parallel spins", "energy_meV_per_magnetic_atom": 0}, {"order": "spins opposed in none of the F2–F2 pairs at 2.80 Å, none at 4.00 Å and all at 7.33 Å", "energy_meV_per_magnetic_atom": 0.1}, {"order": "spins opposed in none of the F2–F2 pairs at 2.80 Å, all at 4.00 Å and none at 7.33 Å", "energy_meV_per_magnetic_atom": 0.4}, {"order": "spins opposed in none of the F2–F2 pairs at 2.80 Å, all at 4.00 Å and all at 7.33 Å", "energy_meV_per_magnetic_atom": 0.4}]}, "ground_state": {"method": "r²SCAN", "program": "dft", "energy_above_hull_meV_per_atom": 49}, "notes_on_the_results": {"notes": ["By their coarse meshes of k-points, the list's energies can be several meV off.", "The polarisation is averaged over about 0.1 eV, and is negative since it favours the minority spin.", "The crystal's relaxation began in space group I4/mmm with 11 atoms in the primitive cell, and didn't keep that symmetry.", "The magnetic order is undecided, since the lowest states are too close to rank with confidence. One of them has opposed spins and no net moment, and the values are for another.", "This is the lowest state found from 15 collinear starts. The list's distances and energies, per magnetic atom, are from rougher runs with fewer k-points, on the structure to which parallel spins first relaxed. With the two compared states relaxed and with the full k-points, the best other state (spins opposed in none of the pairs at 2.80 Å, all at 4.00 Å and all at 7.33 Å) lies 0.5 meV per magnetic atom higher. The list leaves out further states, from +8.7 up. The atoms that count as magnetic here are 2/3 of the F.", "Parallel spins gain 8.3 meV per magnetic atom by a distortion that changes the crystal's symmetry, to which an opposed order led, and the comparison allows for that.", "The ground state's Fermi level lies about 0.3 eV below a gap of about 6.5 eV, with 1 hole between them for every 11 atoms. It is a half-metal, with its gap in the majority spin. The crystal's carriers and moments are those of holes in its anions' p bands. A functional without exact exchange spreads such holes too far, and so can a hybrid on the same symmetric structure. A real crystal would probably trap them, on single anions or in bonds between two, and not be a magnetic metal."]}}